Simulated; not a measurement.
{"title": "H• breaking the last Si–Si back bond of (*Si)SiCl₃, on Si₀.₅Ge₀.₅(100)-(2×1), with one Cl on each dimer atom (after 2 Cl₂), at site 6", "sort": "a radical's attack on the last back bond", "process": "chemical etching, by neutral molecules or atoms in a vacuum, with no ions, light or solvent", "equation": "(*Si)SiCl₃ + H(g) → *Si• + SiHCl₃(g)", "notation": "A star marks an atom that is bound to the rest of the solid, a dot a dangling bond, and (g) one molecule or atom in the gas.", "surface": "Si₀.₅Ge₀.₅(100)-(2×1), with one Cl on each dimer atom. The surface had already been through (*GeCl)(*Si)₂SiCl + Cl₂(g) → (*Si)₂SiCl₂ + *GeCl₂. Then came (*Si)₂SiCl₂ + Cl₂(g) → (*Si)SiCl₃ + *SiCl. Each earlier step gave the lowest such product that a search found, whatever its barrier.", "molecules": ["H, hydrogen atom"], "series": [{"series": "A radical breaks one of a surface atom's bonds (the surface: Si₀.₅Ge₀.₅(100)-(2×1), with one Cl on each dimer atom; the site: 6; the bond: to *Si (a back bond); the atom's end groups: Cl₃; the atom's bonds to the solid: 1; the atom that the radical attacks: the reacting one; the earlier steps: 2 × Cl₂)", "what_changes": "the etchant", "here": "H"}, {"series": "A radical breaks one of a surface atom's bonds (the etchant: H; the atom's end groups: Cl₃; the atom's bonds to the solid: 1; the atom that the radical attacks: the reacting one; the earlier steps: 2 × Cl₂; the kind of bond: one to the solid)", "what_changes": "the surface and its site", "here": "Si₀.₅Ge₀.₅(100)-(2×1), with one Cl on each dimer atom; site 6; (*Si)SiCl₃; bond to *Si (a back bond)"}, {"series": "A radical breaks one of a surface atom's bonds (the etchant: H; the surface: Si₀.₅Ge₀.₅(100)-(2×1), with one Cl on each dimer atom; the site: 6; the atom's end groups at first: Cl; the atom that the radical attacks: the reacting one; the kind of bond: one to the solid; the earlier steps' gas: Cl₂)", "what_changes": "the number of earlier steps on that atom, and where an atom has unlike bonds the one that breaks", "here": "2, (*Si)SiCl₃, bond to *Si (a back bond)"}, {"series": "A radical breaks one of a surface atom's bonds (the etchant: H; the surface: Si₀.₅Ge₀.₅(100)-(2×1), with one X on each dimer atom; the site: atom 55, (*Si)SiX₃; the bond: to *Si (a back bond); the atom's end groups: X₃; the atom's bonds to the solid: 1; the atom that the radical attacks: the reacting one; the earlier steps: 2 × X₂)", "what_changes": "the halogen X", "here": "Cl"}], "method": {"slab": "The slab was cut from the bulk crystal, with 7 atomic layers and an H-capped back. The lowest 2 layers and their H are held. For this record DFT relaxed all but the 32 held atoms of the slab's 84 (Ge₂₈Si₂₈H₁₆Cl₁₂), in a periodic cell of 11.07 by 11.07 Å at 90° (1.22 nm²) that is 32.5 Å high.", "dft": "Plane-wave PAW DFT, with a cutoff of 510 eV (around which the plane waves fade out), a 2×2 mesh of k-points shifted from Γ by 0.5 and 0.5 of a step, Gaussian smearing of 0.01 eV and a dipole correction. Each gas is one molecule in a box, at the same cutoff. Structures were converged on r²SCAN+rVV10's own forces, to 0.03 eV/Å unless a doubt says otherwise, by our optimiser, in which a learned potential only chooses the next point. Each energy is then a single point with a search for lower electronic states, magnetic ones included. The values in HSE06-D3(BJ), rev-vdW-DF2 and RPBE are such single points on r²SCAN+rVV10's structures, and not those methods' own minima or saddles. RPBE has no dispersion term, so can put a state that dispersion binds, as it does a large adsorbed molecule, far too high.", "search": "Paths were searched with the potential PET-MAD (PET-MAD-S 1.6, learned from r²SCAN without spin), with D3(BJ) added. From 1 choice of reacting atoms it relaxed 80 poses with the bonds half made, tried to climb from 1 of them to saddles, and drove the bonds from 26 other starts, and found 0 paths. One of the lowest paths was then tried in DFT. Each saddle has a negative curvature in DFT, and was followed down on both sides. A lower path, or another reaction altogether, may exist. Any barrier between the gas and the path's start wasn't searched for in DFT. Beside those counts, a second search from 21 new starts, with another learned potential, offered DFT two further paths. The path that is given came from it. Paths that begin after some other reaction were refused. The lowest product was also sought by a second search, from new starts. In a further try DFT led the etchant to the bond along 5 open lines, which PET-MAD had helped to choose. On a line, one of the etchant's atoms was held near points 0.2 Å apart while the rest relaxed roughly, and was then let go. Saddles were sought freely from the humps of any line that ended as asked. Of 5 starts, 1 gave the step's new bonds with no other change, and 4 took the etchant to another atom or bond. That gave no sound path that is over 0.1 eV lower.", "clusters": "A value “on a cluster” is the slab's in HSE06-D3(BJ), plus the named method's less HSE06-D3(BJ)'s on H10Cl3Ge3Si2, which is cut from each structure around the reacting atoms, with H on its 9 cut bonds. A gas is its own cluster. Those runs are the DFT code's, all-electron and scalar-relativistic, with the functionals in x2c-TZVPPall with added diffuse functions, and with no counterpoise correction. CCSD(T) is on restricted Hartree–Fock orbitals, with a frozen core and frozen natural orbitals, in x2c-TZVPPall, and MP2 adds the step to x2c-QZVPPall with diffuse functions, without extrapolating. Whatever the cluster leaves out, such as most of a molecule's binding by dispersion, stays the hybrid's.", "zero_point_terms": "They are harmonic, from the vibrations of 9 atoms at and around the reacting bonds, with all the others held.", "warnings": "The optimiser's points go through the program's interface for dynamics, which can warn of a trajectory's energy whenever the search jumps to an unrelated structure. A real change of electronic state at a given structure shows against its single point, and is then listed as a doubt."}, "known_errors": ["For five abstractions of H from silanes and germane by H or Br atoms in the gas, whose measured activation energies are 0.03 to 0.22 eV, r²SCAN+rVV10 and HSE06-D3(BJ) gave no barrier, and CCSD(T) on r²SCAN+rVV10's paths was 67% too low, so all missed our mark. The highest step of one atom's removal didn't predict the measured activation energies of eight whole etches of Si and SiO₂, and missed our mark. Three of those, all by halogens or their atoms, had a stage for which no path to a stable product was found, and the other five were off by 0.8 eV on average (about 80%).", "In a random 44 steps with a whole barrier, a harder search from another seed moved that by a mean 0.04 eV (3%), and lowered no highest saddle by over 0.05 eV, but in two it found only a barrier 0.3 or 0.5 eV (5 or 48%) higher. Of eight with a partial or stray path, it lowered one by 1.05 eV (75% of those barriers' mean). Of 11 with no barrier, it gave a saddle in one. ", "Energies are electronic ones, extrapolated to no smearing, with no zero-point, thermal or entropy terms and no spin–orbit coupling. They hold for this slab and coverage, and the slab's size wasn't varied for this case.", "A surface that earlier steps prepared may not be in its lowest form. ", "The earlier steps leave the group in a pit, where its neighbours' new atoms can press on it, and its leaving relieves that strain. ", "A radical's barrier depends on the side from which it comes, and even a harder search can miss the best side. "], "doubts": ["Semilocal DFT spreads an unpaired electron too widely, which usually lowers a radical's barriers, and can remove them.", "The alloy is one random arrangement, with each layer half Ge and every dimer Si–Ge, whereas Ge gathers at a real face.", "Some of these results are doubtful; see the notes after them."], "reacting_bonds": {"mechanism_searched": "The radical binds to the reacting Si atom, and the bond parts. An attack on the bond's other atom is another step.", "site_and_mechanism": "directly", "bonds_to_form": ["Si55–H85"], "bonds_to_break": ["Si55–Si47"]}, "outcome": "One saddle was found on the path.", "values": [{"quantity": "barrier, for a part of the step", "definition": "The energy of the saddle less that of the path's start. That minimum lies above the reactants apart in ωB97M-V on a cluster, so there the rise from the gas is larger.", "eV": {"r²SCAN+rVV10": 0.28, "CCSD(T) on a cluster": 0.5, "HSE06-D3(BJ)": 0.37, "rev-vdW-DF2": 0.22, "RPBE": 0.4, "ωB97M-V on a cluster": 0.46}, "agreement": "The slab's 3 methods with dispersion span 0.15 eV, or 54% of r²SCAN+rVV10's value.", "zero_point_term_to_add_eV": {"r²SCAN+rVV10": 0.03}}, {"quantity": "saddle's energy from the gas, for a part of the step", "definition": "The energy of the saddle less that of the reactants apart. It's negative where the saddle lies below the gas's level.", "eV": {"r²SCAN+rVV10": 0.22, "CCSD(T) on a cluster": 0.49, "HSE06-D3(BJ)": 0.34, "rev-vdW-DF2": 0.16, "RPBE": 0.47, "ωB97M-V on a cluster": 0.49}, "agreement": "The slab's 3 methods with dispersion agree on the sign, and span 0.18 eV, or 82% of r²SCAN+rVV10's value. RPBE, without dispersion, has the same sign as r²SCAN+rVV10.", "zero_point_term_to_add_eV": {"r²SCAN+rVV10": 0.06}}, {"quantity": "reverse barrier, for a part of the step", "definition": "The energy of the saddle less that of the path's end.", "eV": {"r²SCAN+rVV10": 3.77, "CCSD(T) on a cluster": null, "HSE06-D3(BJ)": 3.73, "rev-vdW-DF2": 3.68, "RPBE": 5.16, "ωB97M-V on a cluster": null}, "agreement": "The slab's 3 methods with dispersion span 0.09 eV, or 2% of r²SCAN+rVV10's value.", "zero_point_term_to_add_eV": {"r²SCAN+rVV10": -0.15}}, {"quantity": "largest rise", "definition": "Each method's own largest rise from one state to a later one, between the reactants and the products, among the states that it calculated. In r²SCAN+rVV10 it's from the path's end to the products apart.", "eV": {"r²SCAN+rVV10": 0.31, "CCSD(T) on a cluster": null, "HSE06-D3(BJ)": 0.39, "rev-vdW-DF2": 0.29, "RPBE": 0.47, "ωB97M-V on a cluster": null}, "agreement": "The slab's 3 methods with dispersion span 0.10 eV, or 32% of r²SCAN+rVV10's value.", "zero_point_term_to_add_eV": {"r²SCAN+rVV10": -0.01}}, {"quantity": "adsorption energy", "definition": "The energy of the path's start less that of the reactants apart. It's negative where the gas binds, before it reacts. Only places near the reacting sites were searched.", "eV": {"r²SCAN+rVV10": -0.06, "CCSD(T) on a cluster": -0.01, "HSE06-D3(BJ)": -0.02, "rev-vdW-DF2": -0.06, "RPBE": 0.07, "ωB97M-V on a cluster": 0.03}, "agreement": "The slab's 3 methods with dispersion agree on the sign, and span 0.04 eV. RPBE, without dispersion, has the opposite sign to r²SCAN+rVV10. ωB97M-V on a cluster has the opposite sign to r²SCAN+rVV10.", "zero_point_term_to_add_eV": {"r²SCAN+rVV10": 0.03}}, {"quantity": "reaction energy", "definition": "The energy of the products apart less that of the reactants apart. It's negative where the step releases energy. The surface after was relaxed from this path's end, and may not be in its lowest form.", "eV": {"r²SCAN+rVV10": -3.24, "CCSD(T) on a cluster": null, "HSE06-D3(BJ)": -3.0, "rev-vdW-DF2": -3.22, "RPBE": -4.89, "ωB97M-V on a cluster": null}, "agreement": "The slab's 3 methods with dispersion agree on the sign, and span 0.24 eV, or 7% of r²SCAN+rVV10's value. RPBE, without dispersion, has the same sign as r²SCAN+rVV10.", "zero_point_term_to_add_eV": {"r²SCAN+rVV10": 0.2}}, {"quantity": "reaction energy before anything leaves", "definition": "The energy of the path's end less that of the reactants apart.", "eV": {"r²SCAN+rVV10": -3.55, "CCSD(T) on a cluster": null, "HSE06-D3(BJ)": -3.39, "rev-vdW-DF2": -3.51, "RPBE": -4.69, "ωB97M-V on a cluster": null}, "agreement": "The slab's 3 methods with dispersion agree on the sign, and span 0.16 eV, or 5% of r²SCAN+rVV10's value. RPBE, without dispersion, has the same sign as r²SCAN+rVV10.", "zero_point_term_to_add_eV": {"r²SCAN+rVV10": 0.21}}, {"quantity": "desorption energy of what leaves", "definition": "The energy of the products apart less that of the path's end. It includes the surface's relaxation afterwards, and no barrier to it was searched for.", "eV": {"r²SCAN+rVV10": 0.31, "CCSD(T) on a cluster": null, "HSE06-D3(BJ)": 0.39, "rev-vdW-DF2": 0.29, "RPBE": -0.2, "ωB97M-V on a cluster": null}, "agreement": "The slab's 3 methods with dispersion agree on the sign, and span 0.10 eV, or 32% of r²SCAN+rVV10's value. RPBE, without dispersion, has the opposite sign to r²SCAN+rVV10.", "zero_point_term_to_add_eV": {"r²SCAN+rVV10": -0.01}}], "notes": ["Where two minima follow each other on the path, the saddle between them wasn't located. They can differ in conformation or in bonding.", "A separate search over sites and conformers found no product of this equation alone that lies more than 0.05 eV below this path's.", "No rate is given, since the barrier or the vibrations that were calculated don't support one.", "CCSD(T) on a cluster gave no energy for the path's end and the surface after the step. A closed shell or a doublet on the cluster can't stand for the slab's spin.", "ωB97M-V on a cluster gave no energy for the path's end and the surface after the step. A closed shell or a doublet on the cluster can't stand for the slab's spin."], "states": {"about": "All of these are r²SCAN+rVV10's, unless a key names another method. An atom's number is its place in the cell, and a bonded neighbour is any atom within about 1.3 times the sum of the covalent radii, which at a saddle can be a mere contact. Energies count from the surface before the step, with any arriving gas far away. An imaginary wavenumber is from DFT's curvature along a direction that the optimiser's model gave, so its size is a lower limit. Stiff vibrations are the harmonic ones above 1300 cm⁻¹, of the atoms around the reacting bonds alone. Bader's charges are left out where their basins were doubtful, and on a slab with covalent bonds between like atoms, where their signs can mislead. Löwdin's are on another scale, and are too positive by the electrons that their orbitals miss, as their mean shows. Atoms' moments are Hirshfeld's. A slab's gap and edges are those of the whole thin slab at its k-points, surface states and underside included, so they aren't the material's own. Those points omit Γ, so they can overstate even the slab's gap, and serve only to compare states. Where a molecule has no bound empty level, its LUMO is a state of its box. The dipole is the whole cell's, and is positive where its positive end is on top.", "in_order": [{"state": "the surface before the step", "is": "a minimum", "lengths_Å": {"Si55–Si47": 2.46}, "bonded_neighbours_Å": {"Si47": "Ge50 2.42, Ge38 2.47, Ge39 2.49, Si55 2.46", "Si55": "Cl83 2.05, Cl81 2.06, Cl79 2.06, Si47 2.46"}, "loewdin_charges_e": {"Si47": 0.1, "Si55": 0.88, "mean of all atoms": 0.04}, "gap_eV": {"r²SCAN+rVV10": 1.64, "HSE06-D3(BJ)": 2.06}, "band_edges_from_the_vacuum_eV": {"r²SCAN+rVV10": {"highest_filled": -6.36, "lowest_empty": -4.72}, "HSE06-D3(BJ)": {"highest_filled": -6.65, "lowest_empty": -4.59}}, "dipole_e_Å": -0.93}, {"state": "the arriving gas", "is": "an atom of H", "bonded_neighbours_Å": {"H85": "none"}, "loewdin_charges_e": {"H85": 0.0, "mean of all atoms": 0.0}, "moments_muB": {"molecule": 1.0, "H85": 1.0}}, {"state": "the path's start", "is": "a minimum", "energy_eV": -0.06, "lengths_Å": {"Si55–H85": 3.39, "Si55–Si47": 2.45}, "bonded_neighbours_Å": {"Si47": "Ge50 2.42, Ge38 2.46, Ge39 2.49, Si55 2.45", "Si55": "Cl83 2.05, Cl81 2.06, Cl79 2.06, Si47 2.45", "H85": "none"}, "loewdin_charges_e": {"Si47": 0.11, "Si55": 0.87, "H85": -0.01, "mean of all atoms": 0.04}, "moments_muB": {"cell": 1.0, "H85": 0.92}, "gap_eV": {"r²SCAN+rVV10": 1.64, "HSE06-D3(BJ)": 2.06}, "dipole_e_Å": -0.95}, {"state": "the saddle", "is": "a saddle", "energy_eV": 0.22, "lengths_Å": {"Si55–H85": 1.96, "Si55–Si47": 2.47}, "angles_deg": {"Si47–Si55–H85": 136}, "imaginary_wavenumber_per_cm": 291, "bonded_neighbours_Å": {"Si47": "Ge50 2.42, Ge38 2.46, Ge39 2.50, Si55 2.47", "Si55": "Cl83 2.05, Cl81 2.10, Cl79 2.10, Si47 2.47", "H85": "none"}, "loewdin_charges_e": {"Si47": 0.1, "Si55": 0.84, "H85": 0.05, "mean of all atoms": 0.04}, "moments_muB": {"cell": 1.0, "H85": 0.55, "Cl79": 0.13, "Cl81": 0.13}, "gap_eV": {"r²SCAN+rVV10": 1.64, "HSE06-D3(BJ)": 2.06}, "dipole_e_Å": -0.83}, {"state": "intermediate 1", "is": "a minimum", "energy_eV": 0.0, "lengths_Å": {"Si55–H85": 1.62, "Si55–Si47": 2.44}}, {"state": "the path's end", "is": "a minimum", "energy_eV": -3.55, "lengths_Å": {"Si55–H85": 1.47, "Si55–Si47": 6.53}, "stiff_vibrations_per_cm": [2300], "bonded_neighbours_Å": {"Si47": "Ge38 2.36, Ge50 2.38, Ge39 2.38", "Si55": "H85 1.47, Cl81 2.03, Cl83 2.03, Cl79 2.03", "H85": "Si55 1.47"}, "loewdin_charges_e": {"Si47": 0.11, "Si55": 1.07, "H85": -0.08, "mean of all atoms": 0.04}, "moments_muB": {"cell": -1.0, "Si47": -0.52}, "gap_eV": {"r²SCAN+rVV10": 1.04, "HSE06-D3(BJ)": 1.35}, "dipole_e_Å": -0.8}, {"state": "the surface after the step", "is": "a minimum", "bonded_neighbours_Å": {"Si47": "Ge38 2.35, Ge50 2.38, Ge39 2.38"}, "loewdin_charges_e": {"Si47": 0.11, "mean of all atoms": 0.04}, "moments_muB": {"cell": -1.0, "Si47": -0.52}, "gap_eV": {"r²SCAN+rVV10": 1.03, "HSE06-D3(BJ)": 1.34}, "band_edges_from_the_vacuum_eV": {"r²SCAN+rVV10": {"highest_filled": -5.97, "lowest_empty": -4.94}, "HSE06-D3(BJ)": {"highest_filled": -6.2, "lowest_empty": -4.86}}, "dipole_e_Å": -0.93}, {"state": "the leaving gas", "is": "a molecule of SiHCl₃", "lengths_Å": {"Si55–H85": 1.47}, "stiff_vibrations_per_cm": [2302], "bonded_neighbours_Å": {"Si55": "H85 1.47, Cl83 2.03, Cl79 2.03, Cl81 2.03", "H85": "Si55 1.47"}, "loewdin_charges_e": {"Si55": 1.09, "H85": -0.08, "mean of all atoms": 0.07}, "homo_lumo_gap_eV": {"r²SCAN+rVV10": 7.45, "HSE06-D3(BJ)": 8.21}}]}, "structures": {"about": "Positions in Å of the reacting groups and the atoms that hold them, with the vacuum along +z. The minima and saddles are r²SCAN+rVV10's. The slab is periodic in its plane, so two bonded atoms may be printed a cell apart.", "the path's start": "Ge38 11.03 8.40 12.60; Ge39 8.41 10.99 12.79; Si47 9.71 9.54 14.34; Ge50 8.71 7.48 15.14; Si55 10.14 10.14 16.68; Cl79 8.12 10.54 16.90; Cl81 10.72 8.38 17.58; Cl83 10.91 11.52 17.99; H85 8.77 9.46 19.70", "the saddle": "Ge38 11.03 8.40 12.61; Ge39 8.41 10.98 12.80; Si47 9.72 9.54 14.36; Ge50 8.72 7.47 15.12; Si55 10.06 10.06 16.75; Cl79 8.05 10.68 16.70; Cl81 10.91 8.28 17.45; Cl83 10.89 11.48 17.99; H85 9.20 9.58 18.44", "the path's end": "Ge38 11.06 8.33 12.40; Ge39 8.35 11.02 12.59; Si47 9.73 9.58 13.89; Ge50 8.83 7.76 15.13; Si55 11.58 10.27 20.12; Cl79 10.46 11.31 18.78; Cl81 11.34 8.28 19.81; Cl83 13.54 10.77 19.90; H85 11.14 10.61 21.47"}, "notes_on_the_results": {"doubts": ["The layer is crowded, with a Cl of the reacting atom 3.10 Å from another atom's, and the energies include that strain or its relief.", "Si55–Si47 parted between intermediate 1 and the path's end, where no saddle was located, so the saddles given are those of other parts of the step."]}, "run_times": ["search for the lowest product with the learned potential PET-MAD and D3(BJ), 3 runs (82 to 85 atoms): 136 to 305 s each on 16 vCPUs (AMD EPYC).", "r²SCAN+rVV10 relaxation, with the learned potential PET-MAD choosing the steps, 15 runs (80 to 85 atoms): 36 to 1,655 s each on 16 vCPUs (AMD EPYC, Intel Xeon).", "r²SCAN+rVV10 single point, with a search for lower electronic states, 19 runs (80 to 85 atoms): 76 to 488 s each on 16 vCPUs (AMD EPYC, Intel Xeon).", "r²SCAN+rVV10 relaxation of a molecule in the DFT code, with the learned potential PET-MAD choosing the steps, 4 runs (1 to 5 atoms): 10 to 45 s each on 8 vCPUs (AMD EPYC, Intel Xeon).", "r²SCAN+rVV10 single point of a molecule in the DFT code, with a search for lower electronic states, 4 runs (1 to 5 atoms): 13 to 67 s each on 8 vCPUs (AMD EPYC, Intel Xeon).", "relaxations with the learned potential PET-MAD and D3(BJ) (84 atoms): 190 s on 8 vCPUs (Intel Xeon).", "search for the step's paths with the learned potential PET-MAD and D3(BJ) (85 atoms): 2,085 s on 16 vCPUs (Intel Xeon).", "starts for a second search with the learned potential PET-MAD and D3(BJ) (85 atoms): 143 s on 8 vCPUs (Intel Xeon).", "searches for saddles and their ends with a learned potential, and not DFT (85 atoms): 148 s on one shared H100.", "single points on a second search's paths with the learned potential PET-MAD and D3(BJ) (85 atoms): 94 s on 4 vCPUs (Intel Xeon).", "r²SCAN+rVV10 search for saddles and their ends in the DFT code, with the learned potential PET-MAD choosing the steps (85 atoms): 10,396 s on 16 vCPUs (AMD EPYC).", "first guesses at the step's saddles with the learned potential PET-MAD and D3(BJ) (85 atoms): 138 s on 16 vCPUs (Intel Xeon).", "relaxations with a learned potential, and not DFT (80 atoms): 7 s on one shared H100.", "checks of the proposed structures with the learned potential PET-MAD and D3(BJ) (85 atoms): 61 s on 8 vCPUs (Intel Xeon).", "rev-vdW-DF2 single point of a molecule in the DFT code, with a search for lower electronic states, 2 runs (1 to 5 atoms): 11 to 23 s each on 8 vCPUs (AMD EPYC).", "RPBE single point of a molecule in the DFT code, with a search for lower electronic states, 2 runs (1 to 5 atoms): 8 to 14 s each on 8 vCPUs (AMD EPYC).", "HSE06-D3(BJ) single point of a molecule in the DFT code, with a search for lower electronic states, 2 runs (1 to 5 atoms): 8 to 27 s each on 8 vCPUs (AMD EPYC).", "rev-vdW-DF2 single point, with a search for lower electronic states (84 atoms): 90 s on 16 vCPUs (AMD EPYC).", "RPBE single point, with a search for lower electronic states (84 atoms): 145 s on 16 vCPUs (Intel Xeon).", "HSE06-D3(BJ) single point, with a search for lower electronic states (84 atoms): 22 s on one H100.", "rev-vdW-DF2 single points on 4 structures in the DFT code, with a search for lower electronic states (85 atoms): 882 s on 16 vCPUs (Intel Xeon).", "RPBE single points on 4 structures in the DFT code, with a search for lower electronic states (85 atoms): 685 s on 16 vCPUs (Intel Xeon).", "HSE06-D3(BJ) single points on 4 structures in the DFT code, with a search for lower electronic states (85 atoms): 82 s on one H100.", "r²SCAN+rVV10 force constants by finite differences in the DFT code, 5 runs (80 to 85 atoms): 613 to 2,887 s each on 16 vCPUs (AMD EPYC, Intel Xeon).", "r²SCAN+rVV10 force constants by finite differences in the DFT code, 2 runs (1 to 5 atoms): 29 to 113 s each on 8 vCPUs (AMD EPYC).", "search for open lines to the bond with the learned potential PET-MAD and D3(BJ) (85 atoms): 571 s on 16 vCPUs (AMD EPYC).", "r²SCAN+rVV10 search for a direct attack in the DFT code, with the learned potential PET-MAD choosing the steps, 5 runs (85 atoms): 846 to 5,905 s each on 16 vCPUs (Intel Xeon).", "single points of a molecule or a capped cluster in HSE06-D3(BJ), ωB97M-V, r²SCAN+rVV10, in a triple-zeta basis, in the DFT code, 5 runs (1 to 18 atoms): 4 to 63 s each on 8 vCPUs (AMD EPYC, AMD EPYC 9755).", "CCSD(T) of a molecule or a capped cluster in a triple-zeta basis, with MP2 in a quadruple-zeta one, in the DFT code, 3 runs (17 to 18 atoms): 47 to 198 s each on 32 vCPUs (AMD EPYC).", "CCSD(T) of a molecule or a capped cluster in a triple-zeta basis, with MP2 in a quadruple-zeta one, in the DFT code, 2 runs (1 to 5 atoms): 3 to 9 s each on 8 vCPUs (AMD EPYC)."]}